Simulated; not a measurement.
{"formula": "Sr2NpO5", "space_group": "C2/c", "property": "refractive index and optical absorption", "method": {"name": "r²SCAN by independent particles, moved to HSE06's gap, without excitons, local fields, phonons or spin–orbit coupling", "program": "dft", "known_error": "We have no test on magnets, and in our tests on 54 other crystals with direct gaps over 1.2 eV, it missed the refractive index measured below the gap by 3% on average."}, "notes": ["Spin–orbit coupling, which is left out, splits a partly filled f shell, and may change the gap and this spectrum markedly.", "The onsets share the error of HSE06's gap. We have no test on such magnets, and in our tests on four magnetic dioxides of actinides HSE06 missed the measured gap by 0.3 eV on average.", "The remaining notes are on the crystal's structure and ground state.", "A partly filled 5f shell has several states in r²SCAN, and a calculation can end in one that is up to 0.1 eV per atom above the lowest, with another gap and another ranking of the magnetic orders.", "The ground state's moments on neptunium are the spins alone, without the orbital moments that spin–orbit coupling brings. The real moments on neptunium, and their order, may be quite different, or they may vanish.", "r²SCAN puts the filled 5f levels of neptunium too high and the empty ones too low, so the real gap may be much wider than r²SCAN's, as it was by 1.5 to 2 eV in our tests of three dioxides.", "With spin–orbit coupling a gap in r²SCAN is usually too narrow, so it needn't be nearer the real one than the gap without.", "r²SCAN can choose the wrong magnetic order, or give one to a crystal that really has none."], "caution": "Some of these results are doubtful; see the notes after them.", "structure": {"cell": {"a": 11.764, "b": 5.687, "c": 8.159, "beta": 109.82}, "sites": [["Sr", "8f", 0.1695, 0.4638, 0.3335], ["Np", "4a", 0, 0, 0], ["O", "4e", 0, 0.1432, 0.25], ["O", "8f", 0.1312, 0.2264, 0.0273], ["O", "8f", 0.1358, 0.2433, 0.6009]], "relaxed_in": "r²SCAN", "starting_structure": "a calculated one from the Alexandria database"}, "values": {"refractive_index_at_long_wavelengths": 1.92, "electronic_permittivity": 3.67, "refractive_index_at_589_nm": 1.95, "refractive_index_at_589_nm_by_polarisation": {"at 4° from c": 1.89, "along b": 1.96, "nearly perpendicular to the bc plane": 2.0}, "birefringence_at_long_wavelengths": 0.107, "birefringence_at_589_nm": 0.108, "abbe_number": 35, "onset_of_direct_absorption_at_1_per_μm_eV": 5.02, "onset_above_band_gap_eV": 0.92, "onset_of_direct_absorption_at_10_per_μm_eV": 5.25, "direct_absorption_at_589_nm_per_μm": 0, "efficiency_of_an_ideal_solar_cell_0.5_μm_thick_by_direct_absorption_percent": 0.0}, "ground_state": {"method": "r²SCAN", "program": "dft", "energy_above_hull_meV_per_atom": 0, "magnetic_order": "antiferromagnetic"}, "notes_on_the_results": {"notes": ["Every transition is moved up by 2.16 eV, which makes the least direct gap 4.11 eV, as in HSE06. That is also its band gap, to within 0.02 eV.", "The transition across r²SCAN's least direct gap is forbidden or nearly so: its Kane energy 2|p|²/m is under 0.01 eV. No transition at that point up to 3.0 eV higher has a mean Kane energy of 1 eV.", "Direct absorption that is under 1 per μm, but can still matter in a thick piece, begins at the least direct gap of 4.11 eV.", "Some polarisation reaches 1 per μm at 4.20 eV, but from 4.82 to 4.97 eV none does, and only at 5.05 eV do they all. The first polarisation lies along c and the last at 12° from b, 85° apart. In between, the strongest absorption falls back to 0.06 per μm, at 4.50 eV.", "Up to 11 eV, the mean ε₂, smoothed by 0.1 eV, has peaks of 3.1 at 5.8 eV and 4.3 at 8.6 eV.", "The shift exceeds the gap that it corrects, so the strength of the absorption near the edge is uncertain. Where that absorption is strong, the index is uncertain too, even at long wavelengths. In a magnet one shift for all transitions is crude, and those within an ion's own shell, which colour many such crystals, are missing. With Np, spin–orbit coupling could lower the edge by anything from almost nothing to about 1.2 eV, and no value from this spectrum is corrected for that. If p, d or f levels of Np form a band edge, spin–orbit coupling mixes them, which can brighten a weak or forbidden transition, though not one that parity forbids, and can shrink the spread between polarisations. r²SCAN misplaces the f levels of Np, so the transitions from or to them are unreliable.", "A weaker band lies below the main absorption, and the onset at 1 per μm may be either's."]}, "run_times": {"this_property": ["HSE06 single point with band energies, 2 runs (32 atoms, 18 k-points, bands at 6 k-points, spin-polarised): 10 to 14 min each on 32 vCPUs (Intel Xeon).", "PBEsol+U single point, 2 runs (32 atoms, 8 k-points, spin-polarised): 48 s to 1.7 min each on 4 vCPUs (Intel Xeon).", "PBEsol+U search for the lowest filling of the orbitals (32 atoms, 8 k-points, spin-polarised, light settings): 87 s on 4 vCPUs (Intel Xeon).", "r²SCAN single point with independent-particle optics, 2 runs (32 atoms, 120 k-points, spin-polarised): 4.0 min (1 k-point for the optics, 136 empty bands) and 1.7 h (193 empty bands, k·p interpolation between the k-points) on 16 vCPUs.", "Together these used 41 vCPU-hours."]}}